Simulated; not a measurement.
{"property": "binding of a point defect to a dislocation", "host": "InP", "host_structure": "zinc-blende", "dislocation": "Lomer edge dislocation", "burgers_vector": "1/2⟨110⟩, 4.18 Å long", "line": "⟨110⟩", "glide_plane": "{001}", "core": "In core", "form": "5/7 ring (rings as seen along the line)", "defect": "interstitial O", "series": ["Interstitials at the Lomer edge dislocation (In core) in InP, by defect", "Interstitial O at the dislocations of InP, by dislocation"], "definition": "The defect's energy in the perfect crystal less that at its best place found at the core, each over the same cell without it, so that a positive value means attraction. The defect is defined by the atoms added and removed, and may take any shape. The main value has the Fermi level at the middle of each method's own gap, and on each side the charge that HSE06 makes stable there, among those found. The cores' own bands keep their filling.", "cell": "A periodic cell of 560 atoms, 16.7 Å long along the line, has two straight dislocations of opposite sign. Each lies 21 Å from the nearest other, and the cell was strained to cancel its mean stress, except along the line. The two cores are chemically unlike, and can carry opposite charges, which shifts each one's electrostatic potential. One dislocation takes the defect.", "method": "Plane-wave PAW DFT in our DFT code, at 0 K, with no vibrations or spin–orbit coupling. Every run has a cutoff of 330 eV (the middle of its fade, and below the program's default for many elements) and Gaussian smearing of 0.01 eV. r²SCAN relaxed the structures, at its own lattice. The values in HSE06 and a dielectric-dependent r²SCAN hybrid (10.3% exact exchange, which is 1/ε∞ in r²SCAN) are single points on those. Each supercell's energy follows our DFT code's search for lower electronic states, magnetic ones included. The reference is a perfect supercell of 576 atoms with the same length along the line. Forces are under 0.02 eV/Å, at the k-point (¼, ¼, ¼). Charged cells have Kumagai and Oba's correction, with r²SCAN's static permittivity (a mean of 12.7), and the two cells are aligned by the potential at the atoms farthest from the cores. A charge counts only where our own test finds its carriers bound to the defect, and not spread through the cell or along a core. A carrier that only a hybrid's own relaxation would trap is missed.", "search": "At the core the learned potential PET-MAD made 94 relaxations, from unlike hollows and other places and from random leaps. At each charge of the main search another learned potential relaxed 74 starts. In 200 more in all, the interstitial had changed places with a near atom. DFT relaxed 15 structures: the lowest of those, and at other charges its own lowest and some with a bond opened. The perfect crystal was searched likewise, with 5 in DFT.", "known_errors": "This kind of calculation missed its small check against measurements. In Si, r²SCAN binds neutral O 44% and neutral B 90% more strongly than measured, and neutral Au 53% more weakly, though measurements average over sites. A weaker check of sites, mostly against images of nitride alloys, passed with 9 of 10: in eight cases in GaN, AlN and diamond (four from one experiment) r²SCAN puts the solute on the observed side of the core, as its size alone would, and in GaN it picks the dislocation that gathers more Al, but not the one that gathers more Mg. Binding energies in other hosts, and the charge levels, are unchecked. In 15 repeats, a cell with 1.8 times the atoms changed r²SCAN's binding by 0.025 eV (3%) on average, and by up to 0.08 eV (20%) for a charged dopant in GaAs. In 5, a longer line changed it by 0.016 eV (1%) on average. In 29 random cases, two searches from different seeds, one twice as wide and neither with exchanges of atoms, gave main values within 0.05 eV in 25. For a vacancy and an interstitial in SiC they differed by 0.6 and 0.7 eV (19 and 66%). In 6 cases the energy at some charge differed by over 0.1 eV, so the other charges and the levels are less sure. On 67 bindings in 14 semiconductors, r²SCAN in VASP differed by 0.024 eV (2%) on average, and at most by 0.18 eV (43%), for Cu in InP. That leaves out five in which VASP ended in another spin state, and those in which it gave no value. In 58 tests of r²SCAN, PBEsol and RPBE on small cells, these settings gave forces within 0.5% of those at 600 eV with the default cores.", "doubts": ["Some of these results are doubtful; see the notes after them."], "charge": {"at_the_core": 0, "in_the_perfect_crystal": 0}, "binding_energy_eV": {"r²SCAN": 1.23, "HSE06": 1.29, "dielectric-dependent r²SCAN hybrid": 1.27}, "agreement": "All find attraction. They span 0.06 eV, or 5% of their mean size.", "by_charge": {"+3": {"r²SCAN at the core": "1 P + 1 In at 1.58–2.12 Å, 1.0 μB, but not stable while the clean core is neutral, so the core itself may hold these carriers", "r²SCAN in the perfect crystal": "not calculated"}, "+2": {"r²SCAN at the core": "1 P + 1 In at 1.58–2.13 Å, 0.0 μB, but not stable while the clean core is neutral, so the core itself may hold these carriers", "r²SCAN in the perfect crystal": "not calculated"}, "+1": {"r²SCAN at the core": "1 P + 1 In at 1.58–2.13 Å, 1.0 μB, but not stable while the clean core is neutral, so the core itself may hold these carriers", "r²SCAN in the perfect crystal": "not calculated"}, "0": {"r²SCAN at the core": "1 P + 1 In at 1.58–2.13 Å, 0.0 μB", "r²SCAN in the perfect crystal": "1 P + 1 In at 1.58–2.05 Å, 0.0 μB", "binding_eV": {"r²SCAN": 1.23, "HSE06": 1.29}}, "−2": {"r²SCAN at the core": "leaves electrons in a band", "r²SCAN in the perfect crystal": "leaves electrons in a band"}}, "charge_levels": {"about": "Transitions between the charges that count, in eV above the perfect crystal's valence edge, so with no shallow, hydrogen-like ones. HSE06 has only the charges that r²SCAN makes stable, or nearly so, in or near its gap, at the core or in the crystal. The core's are given only within the window in which the clean core stays neutral, as judged by the clean array's bands and by opening a bond to trap two carriers.", "r²SCAN": {"crystal's_gap": 1.03, "in_the_perfect_crystal": "none found", "window": [0.37, 0.61], "at_the_core": "none found", "binding_eV_with_the_Fermi_level_at_the_window's_ends": [1.23, 1.23]}, "HSE06": {"crystal's_gap": 1.36, "in_the_perfect_crystal": "none found", "window": [0.59, 0.91], "at_the_core": "none found", "binding_eV_with_the_Fermi_level_at_the_window's_ends": [1.34, 1.29]}}, "by_place": {"about": "r²SCAN's binding at each unlike place that it relaxed, with the charge 0 there and in the perfect crystal. ", "columns": ["x from the core's middle (Å)", "y", "the clean site's volume (% over the crystal's)", "nearest atoms", "binding (eV)"], "rows": [[0.9, 1.5, 10.2, "1 P + 1 In at 1.58–2.13 Å", 1.23], [8.4, -0.3, 1.3, "1 P + 1 In at 1.59–2.10 Å", 0.85], [0.1, 2.8, 13.7, "1 P + 1 In at 1.57–2.07 Å", 0.53]]}, "structures_in_r²SCAN": {"about": "Of the main states. Atoms are given in Å from the guest, with z along the line, and at the core y normal to {001}. The crystal's nearest neighbours are 2.56 Å apart. An interstitial's clean site is the six nearest atoms of the clean cell. A Löwdin charge depends on its basis, and suits only a comparison of the two places.", "clean_core": {"period_ang": 4.18, "in_8.35_ang_of_line": {"rings_of_3_4_5_or_7_atoms": {"5": 4, "7": 4}, "atoms_without_their_four_usual_neighbours": {"In bonded to 1 In and 3 P": 4}}, "shortest_and_longest_bonds_ang": {"In–P": [2.47, 2.79], "In–In": [2.74, 2.74]}, "least_and_greatest_bond_angle_deg": [99, 133]}, "at_the_core": {"ang_from_the_core's_middle": 1.7, "side": "away from the extra half-plane (stretched)", "clean_site's_Voronoi_volume_percent_over_the_crystal's": 10.2, "electron's_potential_energy_at_the_clean_site_over_the_far_atoms'_eV": -0.01, "nearest_atoms": "1 P + 1 In at 1.58–2.13 Å", "host_atoms_that_moved_over_0.3_bonds": 0, "Lowdin_charge_e": -0.75, "moment_added_to_the_cell_muB": 0.0, "atoms": ["O 0.00 0.00 0.00", "P -1.16 1.07 0.00", "In 2.07 -0.50 0.00", "In -0.95 2.58 -2.14", "In -0.94 2.58 2.14", "In -3.54 -0.23 0.00", "P 2.33 -1.76 2.17", "P 2.33 -1.76 -2.17", "P 3.81 1.35 0.00", "In 0.51 -3.51 2.08", "In 0.51 -3.51 -2.08", "P -0.87 0.91 -4.17", "P -0.87 0.91 4.17", "In 1.67 -0.28 4.18", "In 1.67 -0.28 -4.18"]}, "in_the_perfect_crystal": {"nearest_atoms": "1 P + 1 In at 1.58–2.05 Å", "host_atoms_that_moved_over_0.3_bonds": 0, "Lowdin_charge_e": -0.77, "moment_added_to_the_cell_muB": 0.0, "relaxation_volume_from_the_cell's_pressure_ang3": 13.8, "atoms": ["O 0.00 0.00 0.00", "P 0.23 1.51 0.42", "In 0.28 -1.97 0.51", "In -0.98 2.24 -1.67", "P 1.54 -2.42 -1.63", "P -2.21 -2.42 0.53", "In 2.72 2.07 0.51", "In -0.94 2.06 2.62", "P 0.27 1.16 -3.64", "P -3.31 1.16 -1.57", "P 1.52 -2.33 2.67", "In 0.27 -1.40 -3.61", "In -3.29 -1.40 -1.56", "P 3.88 1.13 -1.57", "P -3.32 1.13 2.60", "In 3.90 -1.44 -1.56", "In -3.33 -1.44 2.61"]}}, "notes_on_the_results": {"doubts": ["So whatever happens over about 5 Å from a core may owe more to the cell than to a lone dislocation."]}, "run_times": ["r²SCAN relaxation of the host alone in the dipole's cell, with a search for lower electronic states, in our DFT code (560 atoms): 52 s on one H200.", "a search of a defect's sites and shapes, with the learned potential PET-MAD, 2 runs (560 to 576 atoms): 333 to 716 s each on 16 vCPUs (AMD EPYC, AMD EPYC 9755).", "r²SCAN relaxation of the defect in the dipole's cell, with a search for lower electronic states, in our DFT code, 15 runs (561 atoms): 50 to 139 s each on one H100.", "relaxations with a learned potential, and not DFT, 13 runs (561 to 577 atoms): 9 to 28 s each on one shared H100.", "HSE06 single point of the defect in the dipole's cell, with a search for lower electronic states, in our DFT code, 4 runs (561 atoms): 119 to 130 s each on one H100.", "HSE06 single point of the host alone in the dipole's cell, with a search for lower electronic states, in our DFT code (560 atoms): 99 s on one H200.", "r²SCAN relaxation of carriers that the clean core traps, in the dipole's cell, with a search for lower electronic states, in our DFT code (560 atoms): 52 s on one H200.", "HSE06 single point of carriers that the clean core traps, in the dipole's cell, with a search for lower electronic states, in our DFT code (560 atoms): 107 s on one H100.", "r²SCAN relaxation of carriers that the clean core traps, in the dipole's cell, with a search for lower electronic states, in our DFT code (560 atoms): 63 s on one H100.", "dielectric-dependent r²SCAN hybrid single point of the defect in the dipole's cell, with a search for lower electronic states, in our DFT code (561 atoms): 159 s on one H100.", "dielectric-dependent r²SCAN hybrid single point of the host alone in the dipole's cell, with a search for lower electronic states, in our DFT code (560 atoms): 132 s on one H200.", "r²SCAN relaxation of the host alone in the perfect supercell, with a search for lower electronic states, in our DFT code (576 atoms): 46 s on one H100.", "r²SCAN relaxation of the defect in the perfect supercell, with a search for lower electronic states, in our DFT code, 5 runs (577 atoms): 53 to 61 s each on one H100.", "HSE06 single point of the defect in the perfect supercell, with a search for lower electronic states, in our DFT code (577 atoms): 139 s on one H100.", "HSE06 single point of the host alone in the perfect supercell, with a search for lower electronic states, in our DFT code (576 atoms): 111 s on one H200.", "dielectric-dependent r²SCAN hybrid single point of the defect in the perfect supercell, with a search for lower electronic states, in our DFT code (577 atoms): 171 s on one H100.", "dielectric-dependent r²SCAN hybrid single point of the host alone in the perfect supercell, with a search for lower electronic states, in our DFT code (576 atoms): 148 s on one H200."]}